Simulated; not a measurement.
{"formula": "PrOBr", "space_group": "P4/nmm", "property": "point defect", "of": {"defect": "Pr vacancy"}, "method": {"name": "r²SCAN+rVV10 supercell at one k-point, searched from several starting structures in PBEsol, corrected for its size, and set against HSE06's band edges", "program": "VASP 6.6.1, with our DFT code for the band edges and the permittivity, and pydefect 0.10.1 for the correction", "known_error": "This sort of defect wasn't checked systematically, but donors' levels deeper than 0.1 eV were 0.4 eV from measured ones on average, and anion vacancies' 0.6 eV, and localised holes were up to 0.8 eV too deep; formation energies were 0.5 eV off for Schottky and Frenkel pairs, nearly all in halides, and a like calculation of neutral oxygen vacancies was 0.8 eV off."}, "notes": ["Charges from +3 to −3 were calculated, in a supercell of 48 atoms whose images lie 11.0 Å apart. There, at one mean-value k-point, away from Γ, VASP relaxed 52 defect structures with PBEsol, and then, with r²SCAN+rVV10, the best at each charge that the defect held. A relaxation stops, often at its first step in the second functional, once it is predicted to gain under 4 meV more in the first or 8 meV in the second, and that gain is counted. One that runs out of steps may have up to 50 meV left. The size correction (after Kumagai and Oba) uses a static permittivity of 10.6 to 13.8 by axis.", "The competing phases have Pr only as trivalent, so a real phase with another valence could raise the defect's least cost.", "The remaining notes are on the crystal's structure and ground state.", "Pr is calculated as trivalent, with its 4f electrons held in the core, so their moment and levels are left out. Its PAW file is pslibrary's, regenerated with an added f projector that was set by agreement with VASP.", "Pr's filled 4f level can really lie above the anions' bands, and narrow the gap greatly.", "The gap in r²SCAN+rVV10 is usually too narrow, unless a real 4f level lies inside it."], "values": {"host_band_gap_eV": 5.53, "stable_charges": [3, 2, 1, -2, -3], "transition_levels": [{"charges": "+3/+2", "above_valence_band_eV": 0.56, "below_conduction_band_eV": 4.96}, {"charges": "+2/+1", "above_valence_band_eV": 1.17, "below_conduction_band_eV": 4.36}, {"charges": "+1/-2", "above_valence_band_eV": 1.48, "below_conduction_band_eV": 4.05}, {"charges": "-2/-3", "above_valence_band_eV": 1.84, "below_conduction_band_eV": 3.69, "kind": "hole localised at the defect"}], "formation_energy_with_fermi_level_at_valence_band_top_eV": {"+3": 2.13, "+2": 2.7, "+1": 3.87, "0": 5.45, "-1": 6.94, "-2": 8.3, "-3": 10.14}, "formation_energy_with_fermi_level_in_mid_gap_eV": 1.85, "growth_for_these_energies": {"favours_the_defect": "most", "chemical_potentials_from_elements_at_0_K_eV": {"Pr": -7.38}, "in_equilibrium_with": ["Br₂ gas at 1000 K and 1 bar", "O₂ gas at 1000 K and 1 bar"]}, "opposite_growth": {"chemical_potentials_from_elements_at_0_K_eV": {"Pr": 0.0}, "in_equilibrium_with": ["elemental Pr"], "adds_to_formation_energy_eV": 7.38}, "unpaired_electrons_outside_4f_shells": {"+3": 0, "+2": 1, "+1": 0, "-2": 1, "-3": 0}, "capture_of_a_carrier": {"charge_before": -2, "captures": "electron", "zero_phonon_line_eV": 3.69, "relaxation_energy_eV": 1.05, "mean_phonon_energy_meV": 30, "huang_rhys_factor": 35.4, "classical_barrier_to_nonradiative_capture_eV": 1.67, "emission_peak_if_radiative_eV": 2.64, "emission_width_at_300_K_eV": 0.58}}, "structure": {"origin_choice": 2, "cell": {"a": 4.107, "c": 7.364}, "sites": [["Pr", "2c", 0.25, 0.25, 0.1613], ["O", "2a", 0.75, 0.25, 0], ["Br", "2c", 0.25, 0.25, 0.636]], "relaxed_in": "r²SCAN+rVV10", "starting_structure": "a measured one from the Crystallography Open Database"}, "ground_state": {"method": "r²SCAN+rVV10", "program": "our DFT code", "energy_above_hull_meV_per_atom": 0, "magnetic_order_without_4f_moments": "none"}, "notes_on_the_results": {"notes": ["Aligned by the mean electrostatic potential, HSE06's valence-band top lies 0.55 eV below r²SCAN+rVV10's, and its conduction-band bottom 0.22 eV above r²SCAN+rVV10's, whose gap is 4.76 eV with the supercell's settings. The 4f electrons of Pr are held in the core, so any band edge, level or trapping that they would bring is left out. Unless it is said below, a deep level stays put while those edges move, so its depth changes by that edge's shift.", "The level (+1/−2) takes more than one electron at once (negative U), and there the charge 0 lies 0.11 eV higher and −1 lies 0.12 eV higher. At the level (−2/−3) the hole is localised on a single O (one with 3 Pr neighbours). Its energy is taken from the orbital that it empties, in the distorted cell with that orbital filled, since r²SCAN would spread it out, and moves with the valence-band top from r²SCAN to HSE06.", "At a charge of −3, its 4 nearest O (at first 2.37 Å away) move about 0.25 Å outwards. At a charge of +1, one Br atom nearby moves 2.8 Å, into the empty site, and then has 2 O at 1.81 Å. At a charge of +2, with one unpaired electron and 90% of the atoms' spin on one Br and four O, one Br atom nearby moves 3.7 Å, into the empty site, and then has 4 O at 1.96 Å. At a charge of +3, one Br atom nearby moves 3.6 Å, into the empty site, and then has 4 O at 1.85 Å. At a charge of −2 the defect has the localised hole. 71% of its orbital is on one O, with 14% on one Br nearby. The O's 3 bonds to Pr, of 2.25 Å, lengthen by between 0.11 and 0.15 Å.", "At a charge of −1 it or the atoms near it can rearrange, but the best such structure that was found misses being stable by 0.12 eV where it comes nearest: one Br atom nearby moves 2.0 Å towards the site, and then has 1 O at 1.89 Å.", "At a charge of −2 the defect can capture an electron from the conduction-band bottom, which frees 3.69 eV. The atoms then move, by 4.3 amu^½ Å in mass-weighted distance, and give 1.05 eV to phonons, so the emission peaks at 2.64 eV. Of that relaxation, 0.29 eV is the correction for the cell's size, mostly for the ions' polarisation beyond it. The motion and its forces are only those within the cell. By the forces that set off that motion, the phonons' mean energy is 30 meV, and so the Huang–Rhys factor is 35. That makes the band 0.41 eV wide at half its height in the cold, and 0.58 eV at 300 K. The two states' parabolas cross 1.7 eV up, which is the classical barrier to capture without light. Any error in HSE06's gap passes into these energies. Stiff modes rule the phonons' mean energy, so the Huang–Rhys factor is a lower bound. In our tests in GaN, this method's emission peaks were 0.15 to 0.9 eV too low.", "At a charge of −1 or above, the vacancy's holes can bond the anions around it in many ways. So further starting structures brought those anions together, or moved one towards the empty site. The most promising new structures, if any, were also relaxed in r²SCAN+rVV10, and count where it finds them clearly lower. A still lower one isn't ruled out. A real Pr ion may take a hole itself, and turn tetravalent, so a state or level that has holes on other atoms may not be real.", "By this method a hole also traps itself in the perfect crystal, by 0.19 eV, so no more than the rest of its depth binds it to the defect.", "Br₂ and O₂ are taken as no richer than at 1000 K and 1 bar, and all else is at 0 K. With the Fermi level less than 2.15 eV below the conduction-band bottom its energy is below zero, so it would form until it had pushed the Fermi level back.", "The size correction reaches 2.2 eV, so the energy at a charge of −3 is less sure. At a charge of +2 and +3 it has in effect become Br on Pr's site beside a vacancy of Br. No barrier to that change was calculated, so a plain vacancy may persist, with other levels. Only the nearest neighbours are listed, so longer bonds may be left out. HSE06 often makes so wide a gap too narrow, by a few tenths of an eV or, in the widest, by over 2 eV, so levels may lie further from one edge or both than is given, and one just inside the true gap may be missed. The edges' error also passes into the formation energies of charged states, and of those with a shallow or localised carrier."]}, "run_times": {"this_property": ["Our DFT code, r²SCAN single point, 2 runs (6 atoms): 6 s (64 k-points) and 9 s (294 k-points) on 4 vCPUs (AMD EPYC).", "Our DFT code, r²SCAN single point with band energies, 3 runs (6 atoms): from 5 s (144 k-points, bands at 4 k-points) to 8 s (64 k-points, bands at 66 k-points) on 4 vCPUs (AMD EPYC), summing to 20 s.", "Our DFT code, HSE06 single point with band energies (6 atoms, 75 k-points, bands at 3 k-points): 34 s on 16 vCPUs (AMD EPYC).", "Our DFT code, r²SCAN DFPT Γ-point phonons, permittivity and Born charges with their ground state (6 atoms, 64 k-points, 64-point k-mesh for the field's response in a reduced basis, 288-point k-mesh for the sum of the electric susceptibility): 91 s on 4 vCPUs (AMD EPYC).", "pydefect, finite-size charge corrections, 67 runs: 1 to 4 s each on 4 vCPUs, summing to 2.4 min.", "Its runs, timed or not, include those on the perfect crystal, and any on an element, but not those behind its hull of competing phases."]}}